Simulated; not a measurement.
{"formula": "BaIn2O4", "space_group": "P2_1/c", "property": "relaxed structure and ground state", "method": {"name": "RPBE", "program": "dft", "in_general": "The crystal is relaxed with density functional theory in a plane-wave PAW code, using RPBE, a GGA functional, with spin. DFT starts from a learned potential's guess (PET-MAD or PET-OMat) where that lies near the starting structure, and from the starting structure too where the guess goes far. A few collinear magnetic orders are tried wherever a moment survives, and the relaxation keeps the starting symmetry unless such an order lowers it. All this is at 0 K, for perfectly ordered crystals, without zero-point energy, spin–orbit coupling, a Hubbard U or long-range dispersion forces."}, "structure": {"cell": {"a": 10.677, "b": 5.975, "c": 14.848, "beta": 110.42}, "sites": [["Ba", "4e", 0.0781, 0.2469, 0.4414], ["Ba", "4e", 0.2451, 0.743, 0.3104], ["In", "4e", 0.0808, 0.2446, 0.1868], ["In", "4e", 0.2746, 0.7509, 0.5721], ["In", "4e", 0.3778, 0.2464, 0.6967], ["In", "4e", 0.4434, 0.2483, 0.4497], ["O", "4e", 0.0088, 0.029, 0.2723], ["O", "4e", 0.0916, 0.6885, 0.447], ["O", "4e", 0.1866, 0.047, 0.613], ["O", "4e", 0.2163, 0.5108, 0.658], ["O", "4e", 0.2867, 0.1975, 0.8182], ["O", "4e", 0.368, 0.5801, 0.9803], ["O", "4e", 0.4164, 0.0493, 0.0645], ["O", "4e", 0.4568, 0.5942, 0.1943]], "relaxed_in": "RPBE", "starting_structure": "a calculated one from the Materials Project", "before_relaxation": {"space_group": "P2_1/c", "cell": {"a": 10.577, "b": 5.93, "c": 14.674, "beta": 109.97}, "sites": [["Ba", "4e", 0.0797, 0.2437, 0.4388], ["Ba", "4e", 0.2447, 0.7424, 0.3093], ["In", "4e", 0.0822, 0.2426, 0.1863], ["In", "4e", 0.2733, 0.7492, 0.5704], ["In", "4e", 0.3788, 0.2457, 0.6939], ["In", "4e", 0.4443, 0.2461, 0.4468], ["O", "4e", 0.0093, 0.0172, 0.2682], ["O", "4e", 0.0907, 0.6934, 0.4469], ["O", "4e", 0.1883, 0.0432, 0.6146], ["O", "4e", 0.2167, 0.5073, 0.6556], ["O", "4e", 0.2835, 0.2016, 0.8177], ["O", "4e", 0.3674, 0.5788, 0.9798], ["O", "4e", 0.4186, 0.0523, 0.0652], ["O", "4e", 0.4602, 0.5962, 0.1917]]}}, "values": {"volume_Å3_per_atom": 15.85, "density_g_per_cm3": 6.45, "formation_energy_eV_per_atom": -1.698, "band_gap_eV": 1.24, "least_direct_gap_eV": 1.24, "magnetic_order": "none"}, "notes_on_the_results": {"notes": ["Relaxed BaIn₂O₄: space group P2_1/c, 56 atoms in the primitive cell, 15.85 Å³ per atom, 6.45 g/cm³", "Neighbours: Ba1 has 11 O at 2.64 to 3.53 Å [1 more O at 3.64 Å]. Ba2 has 9 O at 2.62 to 3.41 Å [1 more O at 3.63 Å]. In1 and In2 have 6 O at 2.13 to 2.40 Å [InO₆ octahedron, uneven bonds, angles 78 to 103°]. In3 has 6 O at 2.16 to 2.46 Å [InO₆ octahedron, uneven bonds, angles 77 to 106°]. In4 has 6 O (5 at 2.11 to 2.40 and 1 at 2.85 Å). O1 has 2 In at 2.13 and 2.14 Å (160° apart) and 4 Ba (3 at 2.69 to 2.93 and 1 at 3.42 Å). O2 has 2 In at 2.21 Å (161° apart) and 4 Ba at 2.64 to 3.34 Å. O3 has 3 In (1 at 2.19, 1 at 2.21 and 1 at 2.32 Å) and 3 Ba (1 at 2.68, 1 at 3.18 and 1 at 3.27 Å). O4 and O6 have 3 In at 2.15 to 2.26 Å and 2 Ba (1 at 2.62 to 2.63 and 1 at 3.30 to 3.53 Å). O5 has 3 In (1 at 2.11, 1 at 2.35 and 1 at 2.40 Å) and 3 Ba (1 at 2.66, 1 at 3.36 and 1 at 3.37 Å). O7 has 4 In at 2.19 to 2.46 Å. O8 has 4 In (3 at 2.16 to 2.34 and 1 at 2.85 Å) and 1 Ba at 3.41 Å. The shortest In–In distance is 3.12 Å and Ba–In 3.49 Å.", "Formation energy: −1.698 eV per atom, from bcc Ba (space group Im-3m), tetragonal In (space group I4/mmm) and O₂ molecules.", "Magnetism: no moments survive from a start with parallel spins.", "Band gap (RPBE): 1.24 eV, direct, at Γ."]}, "run_times": {"this_calculation": ["The learned potential PET-MAD, first guess at the structure, which DFT may not use (56 atoms): 16 s on 4 vCPUs (Intel Xeon).", "RPBE single point, 2 runs (56 atoms): 32 s (12 k-points, spin-polarised) and 42 s (50 k-points) on 16 vCPUs.", "RPBE relaxation (56 atoms, 12 k-points, 7 steps): 19 s on 16 vCPUs (AMD EPYC).", "RPBE single point with band energies, 2 runs (56 atoms, 12 k-points): 34 s (bands at 57 k-points) and 38 s (bands at 21 k-points) on 16 vCPUs.", "Together these used 45 vCPU-minutes."]}}